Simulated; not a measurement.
{"formula": "Ba2Pd4Sn3As", "space_group": "P-4m2", "property": "Mössbauer parameters", "of": {"nucleus": "119Sn"}, "method": {"name": "r²SCAN", "program": "dft", "known_error": "In our tests its isomer shifts missed 27 measured ones by 0.12 mm/s on average, and its splittings were typically a quarter off, and too large for tin(II)."}, "notes": ["The parameters are for atoms at rest. Velocities are for the γ ray of 23.87 keV. The splitting has the sign of eQVzz, for the excited level's tabulated quadrupole moment Q of −132 mb (Stone, IAEA, INDC(NDS)-0833, 2021). A site's number counts its element's sites in the structure's order.", "The isomer shift is against CaSnO₃ or SnO₂, from the density at the nucleus by a straight line that is fitted to the measured shifts of 27 sites. How well it ranks similar crystals hasn't been tested.", "Spin–orbit coupling is left out, which can move the gradients at and beside Sn. In our tests it moved some heavy elements' by next to nothing, and Bi's in Bi₂Se₃ by over half."], "values": {"sites": {"Sn1": {"isomer_shift_mm_per_s": 2.24, "quadrupole_splitting_mm_per_s": 1.6, "Vzz_1e21_V_per_m2": -19.3, "asymmetry": 0, "Vzz_axis": "along c"}, "Sn2": {"isomer_shift_mm_per_s": 1.91, "quadrupole_splitting_mm_per_s": 0.12, "Vzz_1e21_V_per_m2": -1.33, "asymmetry": 0.64, "Vzz_axis": "along c (towards a neighbouring Pd)"}}, "mean_isomer_shift_mm_per_s": 2.02}, "structure": {"cell": {"a": 4.775, "c": 10.471}, "sites": [["Ba", "2g", 0, 0.5, 0.2564], ["Pd", "1a", 0, 0, 0], ["Pd", "1b", 0.5, 0.5, 0], ["Pd", "2g", 0, 0.5, 0.6184], ["Sn", "1c", 0.5, 0.5, 0.5], ["Sn", "2g", 0, 0.5, 0.8827], ["As", "1d", 0, 0, 0.5]], "relaxed_in": "r²SCAN", "starting_structure": "a calculated one from the Alexandria database"}, "ground_state": {"method": "r²SCAN", "program": "dft", "energy_above_hull_meV_per_atom": 48, "magnetic_order": "none"}, "notes_on_the_results": {"notes": ["At Sn2, a coarser mesh of k-points changes the quadrupole splitting by 0.01 mm/s.", "By Löwdin's projections, Sn1's valence shell holds 1.45 s and 2.53 p electrons, of which the p orbital along the axis of Vzz holds 1.01 electrons, and the two across it 0.76 each on average; Sn2's valence shell holds 1.40 s and 2.74 p electrons, of which the p orbital along the axis of Vzz holds 0.94 electrons, and the two across it 0.90 each on average. These counts move charge from anions to cations, so they compare only between sites with like neighbours, and to about 0.03 electron. In our tests such counts followed large changes of a gradient, but not always those of about 10%. In a few test crystals an s electron was worth about +3.6 mm/s of shift, and a p electron −0.4."]}, "run_times": {"this_property": ["r²SCAN single point with electric field gradients (10 atoms, 1,620 k-points): 34 s on 16 vCPUs (AMD EPYC).", "r²SCAN single point with electric field gradients (10 atoms, 768 k-points): 61 s on 4 vCPUs (AMD EPYC).", "r²SCAN single point (10 atoms, 384 k-points): 29 s on 4 vCPUs (AMD EPYC).", "Together these used 15 vCPU-minutes."]}}